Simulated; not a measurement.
{"formula": "Cu2Au5Ga", "space_group": "I4/mmm", "property": "plasma frequency and Fermi velocity", "method": {"name": "r²SCAN", "program": "The DFT code and BoltzTraP2 26.3.1", "known_error": "In our tests on 28 metals, its plasma frequencies missed the measured ones by 13% in the median and were mostly too high, most of all in the magnets Fe and FeSn, at 1.7 and 2.6 times the measured."}, "notes": ["BoltzTraP2 interpolated the bands from 936 irreducible k-points. The sums over the Fermi surface are at 300 K, without spin–orbit coupling. The plasma frequency is Drude's, unscreened. All electrons are taken to have one mean free path λ, which isn't calculated. Correlations that make electrons heavier are left out."], "structure": {"cell": {"a": 5.729, "c": 7.748}, "sites": [["Cu", "4c", 0, 0.5, 0], ["Au", "2a", 0, 0, 0], ["Au", "8f", 0.25, 0.25, 0.25], ["Ga", "2b", 0, 0, 0.5]], "relaxed_in": "r²SCAN", "starting_structure": "a calculated one from the Alexandria database"}, "values": {"plasma_frequency_eV": 6.69, "rms_fermi_velocity_1e5_m_per_s": 9.55, "resistivity_times_mean_free_path_1e-16_ohm_m2": 11.1, "lowest_plasma_frequency_eV": 6.53, "highest_plasma_frequency_eV": 6.99, "resistivity_times_mean_free_path_along_best_axis_1e-16_ohm_m2": 10.3, "resistivity_times_mean_free_path_along_worst_axis_1e-16_ohm_m2": 11.6}, "ground_state": {"method": "r²SCAN", "program": "dft", "energy_above_hull_meV_per_atom": 49, "magnetic_order": "none"}, "notes_on_the_results": {"notes": ["The plasma frequency is 6.53 eV in the ab plane and 6.99 along c, with a root mean square of 6.69. On their own k-mesh, these sums have 0.30 states per eV and atom at the Fermi level.", "The resistivity times λ is 11.6 × 10⁻¹⁶ Ω m² in the ab plane and 10.3 along c, with a harmonic mean of 11.1."]}, "run_times": {"this_property": ["r²SCAN single point with band energies, 2 runs (8 atoms, 7×7×7 k-mesh): 20 s (bands at 66 k-points) and 23 s (bands at 150 k-points) on 4 vCPUs (AMD EPYC).", "r²SCAN single point with band energies, 5 runs (8 atoms, 7×7×7 k-mesh): from 9 s (bands at 405 k-points) to 18 s (bands at 936 k-points) on 16 vCPUs (AMD EPYC), summing to 65 s.", "BoltzTraP2, band interpolation and Boltzmann transport, 4 runs (8 atoms, 4 bands): from 9 s (66 irreducible k-points) to 12 s (936 irreducible k-points) on 4 vCPUs (AMD EPYC), summing to 42 s.", "Together these used 23 vCPU-minutes."]}}